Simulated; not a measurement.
{"formula": "Y3Ga2", "space_group": "P4/mbm", "property": "electric field gradients and quadrupole couplings", "method": {"name": "r²SCAN", "program": "dft", "known_error": "In our tests on 74 crystals, 83 quadrupole couplings of various elements lay typically 10% from the measured ones, and within 25% four times in five, though small ones can be far off."}, "notes": ["The gradients are for atoms at rest. Vzz is the tensor's principal value of largest size. A coupling is the size of eQVzz/h, for the isotope's tabulated quadrupole moment Q (Stone, IAEA, INDC(NDS)-0833, 2021). A site's number counts its element's sites in the structure's order."], "caution": "Some of these results are doubtful; see the notes after them.", "values": {"sites": {"Y1": {"Vzz_1e21_V_per_m2": 4.54, "asymmetry": 0.0}, "Y2": {"Vzz_1e21_V_per_m2": 4.29, "asymmetry": 0.37}, "Ga": {"Vzz_1e21_V_per_m2": -3.03, "asymmetry": 0.06, "Vzz_axis": "at right angles to c", "isotope": "69Ga", "quadrupole_coupling_size_MHz": 12.5, "highest_NQR_line_MHz": 6.26}}}, "structure": {"cell": {"a": 7.697, "c": 4.287}, "sites": [["Y", "2a", 0, 0, 0], ["Y", "4h", 0.1752, 0.6752, 0.5], ["Ga", "4g", 0.3814, 0.8814, 0]], "relaxed_in": "r²SCAN", "starting_structure": "a calculated one from the Alexandria database"}, "ground_state": {"method": "r²SCAN", "program": "dft", "energy_above_hull_meV_per_atom": 30, "magnetic_order": "none"}, "notes_on_the_results": {"notes": ["Among the atoms of Ga, Vzz lies along 2 different directions.", "By Löwdin's projections, Ga's p orbital along the axis of Vzz holds 0.96 electrons, and the two across it 0.85 each on average. These counts move charge from anions to cations, so they compare only between sites with like neighbours, and to about 0.03 electron. In our tests an imbalance of under 0.2 electron followed the gradient poorly.", "At Y1 and Y2, a coarser mesh of k-points may change the gradient by up to a quarter, or by 0.04 × 10²¹ V/m² where it is small.", "The remaining notes are on the crystal's structure and ground state.", "The crystal lies 30 meV per atom above another structure of this formula, one from the Materials Project in space group I4/mcm."]}, "run_times": {"this_property": ["r²SCAN single point with electric field gradients (10 atoms, 1,536 k-points): 17 s on 16 vCPUs (Intel Xeon).", "r²SCAN single point with electric field gradients (10 atoms, 720 k-points): 54 s on 4 vCPUs (Intel Xeon).", "r²SCAN single point (10 atoms, 350 k-points): 40 s on 4 vCPUs (Intel Xeon).", "Together these used 11 vCPU-minutes."]}}